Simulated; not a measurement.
{"material": "amorphous Si₀.₅Sm₀.₅O₁.₂₇N₀.₃₂ on GaN", "family": "amorphous insulators on GaN and silicon carbide", "design": {"channel": "GaN", "host": "Sm", "guest": "Si", "share": 0.5, "nitrogen": 0.2}, "what": "one periodic stack of amorphous Si₀.₅Sm₀.₅O₁.₂₇N₀.₃₂ and GaN(0001), with two interfaces", "formula": "Ga120Sm22H18N136O62Si22", "method": "Quenched from the melt with the learned potential PET-MAD, and partly relaxed in r²SCAN (our DFT code) with the channel's inner planes held. The barriers use this stack's line-up, HSE06 edges for the channel, and dielectric-dependent PBE0 edges for the vibrating glass. The channel is two mirrored halves, whose backs are capped with hydrogen and face each other across a gap.", "check_against_measurements": {"summary": "Barriers for holes were compared with 18 photoemission values from three groups, mostly of simple oxides on GaN. A change of insulator within one group's values was 0.63 eV off, against 1.03 eV for predicting no change, but among the metal oxides alone it was hardly better than predicting no change. Barriers for electrons failed the same check (1.6 eV off, no better than no change), and oxynitrides, the interface's own dipole and the other properties are unchecked.", "properties": {"barrier for holes": {"bar": "missed, with an error in a change of 0.63 eV, where 0.5 was allowed and predicting no change gives 1.03", "least_change_taken_as_resolved": "0.65 eV"}}, "failed": {"barrier for electrons": "an error in a change of 1.63 eV, against a bar of 0.50 and 1.60 for predicting no change"}}, "known_limit": "Against 12 measured cases on GaN and SiC, ten of this method's conduction edges were within about 0.8 eV, as often high as low. MgO's was about 3 eV too low, and that of an oxide of Al and Ti 1.5 eV too high. So a change in the barrier for electrons between insulators was no better than predicting none. Where our DFT code holds a lanthanide's 4f shell in the core, it uses pslibrary's PAW files with an added f projector. That projector was set by agreement with VASP, so a repeat in VASP isn't wholly independent.", "caveats": ["The learned potential treated Sm as Y. DFT has Sm with its 4f shell in the core, so the edges leave out any 4f levels.", "By our own rule, a cell is partly crystallised if its cations' strongest Bragg peak is over half a perfect crystal's. Glassy ones have 0.15 to 0.4 of it, and some lie between.", "The hybrid's gaps of these glasses can miss those of real films by about 2 eV either way. Silica's is 9.9 eV against a measured 8.9 (Afanas'ev and Stesmans, 2000), and MgO's barriers on GaN are 2.3 eV for holes and 0.1 for electrons, against a measured 1.2 and 2.8 (Supardan and colleagues, 2019)."], "against_photoemission": "This very pair wasn't compared. In the check's SiO₂ on GaN, the barrier for holes is within 0.1 eV of the median of 2 series of measurements (whose values span 1.2 eV). Nitrogen moves the valence edge, and this design may miss by another amount.", "quench_ps": 13.8, "partly_crystallised": false, "strongest_bragg_peak_of_the_cations": 0.217, "barriers_ev": {"electrons": 2.016, "holes": 0.264}, "r2scan_gap_at_one_k_point_ev": 1.579, "largest_force_left_ev_angstrom": 0.136, "structure_from_learned_potential": {"lattice_angstrom": [[9.567, 5.524, 0.0], [-9.567, 5.524, 0.0], [0.0, 0.0, 47.485]], "sites_fractional": [["Ga", 0.9979, 0.5022, 0.5922], ["Ga", 0.1674, 0.8302, 0.5912], ["Ga", 0.9942, 0.99, 0.5936], ["Ga", 0.1662, 0.3303, 0.5908], ["Ga", 0.3332, 0.6692, 0.5883], ["Ga", 0.3247, 0.1583, 0.5886], ["Ga", 0.5006, 0.5119, 0.5893], ["Ga", 0.671, 0.8417, 0.5895], ["Ga", 0.503, 0.0022, 0.5897], ["Ga", 0.6597, 0.3357, 0.591], ["Ga", 0.8381, 0.6676, 0.5855], ["Ga", 0.8331, 0.1685, 0.5935], ["N", 0.1667, 0.6669, 0.5769], ["N", 0.3321, 0.9967, 0.5764], ["N", 0.1584, 0.1584, 0.5777], ["N", 0.3311, 0.5006, 0.5766], ["N", 0.5014, 0.8356, 0.576], ["N", 0.4907, 0.3356, 0.5785], ["N", 0.6715, 0.6723, 0.5771], ["N", 0.8369, 0.0054, 0.578], ["N", 0.6683, 0.172, 0.5779], ["N", 0.8272, 0.4968, 0.5761], ["N", 0.0049, 0.8315, 0.5764], ["N", 0.0004, 0.3342, 0.5786], ["Ga", 0.166, 0.6668, 0.536], ["Ga", 0.3331, 0.9988, 0.5357], ["Ga", 0.1646, 0.165, 0.5364], ["Ga", 0.3322, 0.4994, 0.5356], ["Ga", 0.5002, 0.8341, 0.5355], ["Ga", 0.499, 0.3335, 0.5363], ["Ga", 0.667, 0.6677, 0.5352], ["Ga", 0.8349, 0.002, 0.5367], ["Ga", 0.6678, 0.1674, 0.5366], ["Ga", 0.833, 0.4985, 0.5354], ["Ga", 0.0023, 0.8349, 0.5355], ["Ga", 0.9995, 0.3331, 0.5371], ["N", 0.0, 0.5, 0.5227], ["N", 0.1667, 0.8333, 0.5227], ["N", 0.0, 0.0, 0.5227], ["N", 0.1667, 0.3333, 0.5227], ["N", 0.3333, 0.6667, 0.5227], ["N", 0.3333, 0.1667, 0.5227], ["N", 0.5, 0.5, 0.5227], ["N", 0.6667, 0.8333, 0.5227], ["N", 0.5, 0.0, 0.5227], ["N", 0.6667, 0.3333, 0.5227], ["N", 0.8333, 0.6667, 0.5227], ["N", 0.8333, 0.1667, 0.5227], ["Ga", 0.0, 0.5, 0.4815], ["Ga", 0.1667, 0.8333, 0.4815], ["Ga", 0.0, 0.0, 0.4815], ["Ga", 0.1667, 0.3333, 0.4815], ["Ga", 0.3333, 0.6667, 0.4815], ["Ga", 0.3333, 0.1667, 0.4815], ["Ga", 0.5, 0.5, 0.4815], ["Ga", 0.6667, 0.8333, 0.4815], ["Ga", 0.5, 0.0, 0.4815], ["Ga", 0.6667, 0.3333, 0.4815], ["Ga", 0.8333, 0.6667, 0.4815], ["Ga", 0.8333, 0.1667, 0.4815], ["N", 0.1667, 0.6667, 0.468], ["N", 0.3333, 1.0, 0.468], ["N", 0.1667, 0.1667, 0.468], ["N", 0.3333, 0.5, 0.468], ["N", 0.5, 0.8333, 0.468], ["N", 0.5, 0.3333, 0.468], ["N", 0.6667, 0.6667, 0.468], ["N", 0.8333, 1.0, 0.468], ["N", 0.6667, 0.1667, 0.468], ["N", 0.8333, 0.5, 0.468], ["N", 0.0, 0.8333, 0.468], ["N", 1.0, 0.3333, 0.468], ["Ga", 0.1667, 0.6667, 0.4268], ["Ga", 0.3333, 1.0, 0.4268], ["Ga", 0.1667, 0.1667, 0.4268], ["Ga", 0.3333, 0.5, 0.4268], ["Ga", 0.5, 0.8333, 0.4268], ["Ga", 0.5, 0.3333, 0.4268], ["Ga", 0.6667, 0.6667, 0.4268], ["Ga", 0.8333, 1.0, 0.4268], ["Ga", 0.6667, 0.1667, 0.4268], ["Ga", 0.8333, 0.5, 0.4268], ["Ga", 0.0, 0.8333, 0.4268], ["Ga", 1.0, 0.3333, 0.4268], ["N", 0.0, 0.5, 0.4133], ["N", 0.1667, 0.8333, 0.4133], ["N", 0.0, 0.0, 0.4133], ["N", 0.1667, 0.3333, 0.4133], ["N", 0.3333, 0.6667, 0.4133], ["N", 0.3333, 0.1667, 0.4133], ["N", 0.5, 0.5, 0.4133], ["N", 0.6667, 0.8333, 0.4133], ["N", 0.5, 0.0, 0.4133], ["N", 0.6667, 0.3333, 0.4133], ["N", 0.8333, 0.6667, 0.4133], ["N", 0.8333, 0.1667, 0.4133], ["Ga", 0.0, 0.5, 0.3721], ["Ga", 0.1667, 0.8333, 0.3721], ["Ga", 0.0, 0.0, 0.3721], ["Ga", 0.1667, 0.3333, 0.3721], ["Ga", 0.3333, 0.6667, 0.3721], ["Ga", 0.3333, 0.1667, 0.3721], ["Ga", 0.5, 0.5, 0.3721], ["Ga", 0.6667, 0.8333, 0.3721], ["Ga", 0.5, 0.0, 0.3721], ["Ga", 0.6667, 0.3333, 0.3721], ["Ga", 0.8333, 0.6667, 0.3721], ["Ga", 0.8333, 0.1667, 0.3721], ["N", 0.1667, 0.6667, 0.3586], ["N", 0.3333, 1.0, 0.3586], ["N", 0.1667, 0.1667, 0.3586], ["N", 0.3333, 0.5, 0.3586], ["N", 0.5, 0.8333, 0.3586], ["N", 0.5, 0.3333, 0.3586], ["N", 0.6667, 0.6667, 0.3586], ["N", 0.8333, 1.0, 0.3586], ["N", 0.6667, 0.1667, 0.3586], ["N", 0.8333, 0.5, 0.3586], ["N", 0.0, 0.8333, 0.3586], ["N", 1.0, 0.3333, 0.3586], ["H", 0.3333, 1.0, 0.3371], ["H", 0.1667, 0.1667, 0.3371], ["H", 0.3333, 0.5, 0.3371], ["H", 0.5, 0.8333, 0.3371], ["H", 0.6667, 0.6667, 0.3371], ["H", 0.6667, 0.1667, 0.3371], ["H", 0.8333, 0.5, 0.3371], ["H", 0.0, 0.8333, 0.3371], ["H", 1.0, 0.3333, 0.3371], ["Ga", 0.003, 0.5025, 0.0023], ["Ga", 0.1655, 0.8359, 0.0016], ["Ga", 0.0055, 0.0032, 0.998], ["Ga", 0.1712, 0.343, 0.9961], ["Ga", 0.3311, 0.6708, 0.0016], ["Ga", 0.3381, 0.171, 0.0027], ["Ga", 0.4999, 0.4996, 0.0001], ["Ga", 0.6698, 0.8353, 0.999], ["Ga", 0.4994, 0.0058, 0.997], ["Ga", 0.671, 0.3341, 0.0016], ["Ga", 0.8352, 0.6684, 0.0021], ["Ga", 0.8349, 0.1645, 0.9972], ["N", 0.1669, 0.6702, 0.0152], ["N", 0.3351, 0.0012, 0.0143], ["N", 0.1693, 0.1747, 0.0119], ["N", 0.3358, 0.5047, 0.0134], ["N", 0.5018, 0.8382, 0.0118], ["N", 0.5075, 0.3396, 0.0146], ["N", 0.6663, 0.6671, 0.0131], ["N", 0.8371, 0.0019, 0.0127], ["N", 0.6694, 0.1651, 0.0125], ["N", 0.8362, 0.5025, 0.015], ["N", 0.9983, 0.8361, 0.0144], ["N", 0.0003, 0.3309, 0.012], ["Ga", 0.1667, 0.6673, 0.0556], ["Ga", 0.3343, 0.9999, 0.0549], ["Ga", 0.1662, 0.1681, 0.0538], ["Ga", 0.3331, 0.4998, 0.0545], ["Ga", 0.5008, 0.8347, 0.0539], ["Ga", 0.5015, 0.3348, 0.0553], ["Ga", 0.6662, 0.6668, 0.0545], ["Ga", 0.8343, 0.0006, 0.0539], ["Ga", 0.6672, 0.1655, 0.054], ["Ga", 0.8338, 0.5003, 0.0555], ["Ga", 0.9999, 0.8343, 0.055], ["Ga", 0.0002, 0.3318, 0.0538], ["N", 0.0, 0.5, 0.0682], ["N", 0.1667, 0.8333, 0.0682], ["N", 0.0, 0.0, 0.0682], ["N", 0.1667, 0.3333, 0.0682], ["N", 0.3333, 0.6667, 0.0682], ["N", 0.3333, 0.1667, 0.0682], ["N", 0.5, 0.5, 0.0682], ["N", 0.6667, 0.8333, 0.0682], ["N", 0.5, 0.0, 0.0682], ["N", 0.6667, 0.3333, 0.0682], ["N", 0.8333, 0.6667, 0.0682], ["N", 0.8333, 0.1667, 0.0682], ["Ga", 0.0, 0.5, 0.1094], ["Ga", 0.1667, 0.8333, 0.1094], ["Ga", 0.0, 0.0, 0.1094], ["Ga", 0.1667, 0.3333, 0.1094], ["Ga", 0.3333, 0.6667, 0.1094], ["Ga", 0.3333, 0.1667, 0.1094], ["Ga", 0.5, 0.5, 0.1094], ["Ga", 0.6667, 0.8333, 0.1094], ["Ga", 0.5, 0.0, 0.1094], ["Ga", 0.6667, 0.3333, 0.1094], ["Ga", 0.8333, 0.6667, 0.1094], ["Ga", 0.8333, 0.1667, 0.1094], ["N", 0.1667, 0.6667, 0.1229], ["N", 0.3333, 1.0, 0.1229], ["N", 0.1667, 0.1667, 0.1229], ["N", 0.3333, 0.5, 0.1229], ["N", 0.5, 0.8333, 0.1229], ["N", 0.5, 0.3333, 0.1229], ["N", 0.6667, 0.6667, 0.1229], ["N", 0.8333, 1.0, 0.1229], ["N", 0.6667, 0.1667, 0.1229], ["N", 0.8333, 0.5, 0.1229], ["N", 0.0, 0.8333, 0.1229], ["N", 1.0, 0.3333, 0.1229], ["Ga", 0.1667, 0.6667, 0.1641], ["Ga", 0.3333, 1.0, 0.1641], ["Ga", 0.1667, 0.1667, 0.1641], ["Ga", 0.3333, 0.5, 0.1641], ["Ga", 0.5, 0.8333, 0.1641], ["Ga", 0.5, 0.3333, 0.1641], ["Ga", 0.6667, 0.6667, 0.1641], ["Ga", 0.8333, 1.0, 0.1641], ["Ga", 0.6667, 0.1667, 0.1641], ["Ga", 0.8333, 0.5, 0.1641], ["Ga", 0.0, 0.8333, 0.1641], ["Ga", 1.0, 0.3333, 0.1641], ["N", 0.0, 0.5, 0.1776], ["N", 0.1667, 0.8333, 0.1776], ["N", 0.0, 0.0, 0.1776], ["N", 0.1667, 0.3333, 0.1776], ["N", 0.3333, 0.6667, 0.1776], ["N", 0.3333, 0.1667, 0.1776], ["N", 0.5, 0.5, 0.1776], ["N", 0.6667, 0.8333, 0.1776], ["N", 0.5, 0.0, 0.1776], ["N", 0.6667, 0.3333, 0.1776], ["N", 0.8333, 0.6667, 0.1776], ["N", 0.8333, 0.1667, 0.1776], ["Ga", 0.0, 0.5, 0.2188], ["Ga", 0.1667, 0.8333, 0.2188], ["Ga", 0.0, 0.0, 0.2188], ["Ga", 0.1667, 0.3333, 0.2188], ["Ga", 0.3333, 0.6667, 0.2188], ["Ga", 0.3333, 0.1667, 0.2188], ["Ga", 0.5, 0.5, 0.2188], ["Ga", 0.6667, 0.8333, 0.2188], ["Ga", 0.5, 0.0, 0.2188], ["Ga", 0.6667, 0.3333, 0.2188], ["Ga", 0.8333, 0.6667, 0.2188], ["Ga", 0.8333, 0.1667, 0.2188], ["N", 0.1667, 0.6667, 0.2323], ["N", 0.3333, 1.0, 0.2323], ["N", 0.1667, 0.1667, 0.2323], ["N", 0.3333, 0.5, 0.2323], ["N", 0.5, 0.8333, 0.2323], ["N", 0.5, 0.3333, 0.2323], ["N", 0.6667, 0.6667, 0.2323], ["N", 0.8333, 1.0, 0.2323], ["N", 0.6667, 0.1667, 0.2323], ["N", 0.8333, 0.5, 0.2323], ["N", 0.0, 0.8333, 0.2323], ["N", 1.0, 0.3333, 0.2323], ["H", 0.3333, 1.0, 0.2537], ["H", 0.1667, 0.1667, 0.2537], ["H", 0.3333, 0.5, 0.2537], ["H", 0.5, 0.8333, 0.2537], ["H", 0.6667, 0.6667, 0.2537], ["H", 0.6667, 0.1667, 0.2537], ["H", 0.8333, 0.5, 0.2537], ["H", 0.0, 0.8333, 0.2537], ["H", 1.0, 0.3333, 0.2537], ["N", 0.9832, 0.5328, 0.6294], ["Sm", 0.445, 0.3417, 0.6466], ["O", 0.4905, 0.4954, 0.96], ["O", 0.8825, 0.1945, 0.7064], ["O", 0.2587, 0.0269, 0.9255], ["O", 0.9788, 0.0838, 0.8597], ["Si", 0.0582, 0.9361, 0.7513], ["O", 0.1575, 0.5565, 0.9131], ["N", 0.426, 0.6069, 0.9189], ["N", 0.495, 0.0218, 0.9566], ["Si", 0.096, 0.0753, 0.8415], ["O", 0.834, 0.1291, 0.9563], ["Sm", 0.9367, 0.5158, 0.8802], ["O", 0.377, 0.0588, 0.7851], ["O", 0.5627, 0.8481, 0.7224], ["Si", 0.472, 0.1277, 0.6973], ["Si", 0.5055, 0.7007, 0.6398], ["O", 0.8217, 0.1696, 0.6324], ["Si", 0.1595, 0.5399, 0.9486], ["Sm", 0.4826, 0.8299, 0.9382], ["Sm", 0.7237, 0.2312, 0.9229], ["O", 0.5111, 0.5585, 0.6297], ["O", 0.9804, 0.2807, 0.7759], ["O", 0.4891, 0.0082, 0.6283], ["O", 0.2863, 0.5484, 0.865], ["O", 0.6398, 0.3552, 0.6291], ["O", 0.0966, 0.405, 0.6681], ["N", 0.8609, 0.4134, 0.6953], ["O", 0.0301, 0.6965, 0.6869], ["Si", 0.5061, 0.4346, 0.7869], ["O", 0.1874, 0.0414, 0.8656], ["N", 0.0087, 0.5186, 0.9622], ["O", 0.3273, 0.1273, 0.6287], ["O", 0.6326, 0.6466, 0.8377], ["Sm", 0.6474, 0.2797, 0.8401], ["O", 0.8304, 0.4778, 0.9192], ["Sm", 0.6698, 0.6613, 0.9334], ["Si", 0.2716, 0.8857, 0.7859], ["Si", 0.0956, 0.924, 0.9416], ["O", 0.6423, 0.8366, 0.6276], ["N", 0.002, 0.9112, 0.825], ["O", 0.1815, 0.0972, 0.7601], ["Si", 0.1453, 0.2927, 0.6599], ["N", 0.6835, 0.8414, 0.9591], ["Sm", 0.2063, 0.7989, 0.7238], ["O", 0.3144, 0.3257, 0.9173], ["O", 0.1993, 0.2232, 0.8249], ["O", 0.0735, 0.9166, 0.7183], ["Si", 0.8408, 0.9849, 0.9466], ["Si", 0.9109, 0.5739, 0.7087], ["O", 0.5281, 0.3701, 0.8157], ["Si", 0.7738, 0.2544, 0.7127], ["Sm", 0.922, 0.8908, 0.8822], ["Sm", 0.4035, 0.3837, 0.7176], ["O", 0.5027, 0.6026, 0.7159], ["N", 0.2767, 0.6611, 0.7029], ["Si", 0.8559, 0.5052, 0.9527], ["N", 0.7523, 0.2708, 0.7478], ["Si", 0.8133, 0.2275, 0.778], ["O", 0.3705, 0.7914, 0.8938], ["N", 0.7879, 0.5914, 0.7251], ["Si", 0.3494, 0.9977, 0.6404], ["Sm", 0.7934, 0.7704, 0.8037], ["O", 0.8988, 0.8811, 0.7613], ["Si", 0.0458, 0.7795, 0.8254], ["Sm", 0.2923, 0.9026, 0.8631], ["Sm", 0.1637, 0.6363, 0.6562], ["Sm", 0.3668, 0.2104, 0.8902], ["Si", 0.3583, 0.1418, 0.7582], ["N", 0.4368, 0.3146, 0.7607], ["O", 0.2157, 0.365, 0.7358], ["O", 0.7284, 0.3513, 0.9636], ["Sm", 0.1773, 0.2887, 0.778], ["O", 0.712, 0.0592, 0.782], ["O", 0.3535, 0.6744, 0.6279], ["O", 0.2954, 0.6872, 0.9621], ["N", 0.2165, 0.8277, 0.8181], ["Sm", 0.082, 0.425, 0.7158], ["O", 0.1296, 0.8504, 0.7661], ["Si", 0.3514, 0.4502, 0.9387], ["O", 0.8174, 0.6249, 0.9624], ["O", 0.7648, 0.5035, 0.8544], ["O", 0.4902, 0.2783, 0.6874], ["N", 0.9955, 0.99, 0.9575], ["O", 0.0061, 0.828, 0.9157], ["O", 0.3799, 0.1965, 0.9658], ["O", 0.8185, 0.8686, 0.6873], ["O", 0.5128, 0.7378, 0.6724], ["O", 0.3468, 0.8308, 0.7642], ["O", 0.9592, 0.9121, 0.628], ["O", 0.0313, 0.1309, 0.6666], ["Sm", 0.3756, 0.449, 0.8396], ["O", 0.784, 0.3202, 0.8018], ["Si", 0.4107, 0.1042, 0.9444], ["O", 0.7319, 0.6712, 0.8889], ["Sm", 0.7865, 0.0356, 0.6712], ["N", 0.2031, 0.4163, 0.9578], ["O", 0.0407, 0.7288, 0.8587], ["O", 0.5111, 0.4237, 0.8708], ["O", 0.6543, 0.5747, 0.7772], ["O", 0.146, 0.8503, 0.9641], ["Sm", 0.5597, 0.0088, 0.7484], ["Si", 0.6619, 0.5627, 0.8629], ["Si", 0.4467, 0.7084, 0.7049], ["O", 0.2082, 0.8509, 0.6316], ["O", 0.3494, 0.0049, 0.675], ["O", 0.7895, 0.2929, 0.8785], ["O", 0.0189, 0.581, 0.736], ["N", 0.3909, 0.0717, 0.7293], ["N", 0.6256, 0.1278, 0.6958], ["Si", 0.3154, 0.621, 0.8955], ["O", 0.2903, 0.3372, 0.6772], ["O", 0.2105, 0.3189, 0.6278], ["Sm", 0.0151, 0.9148, 0.6708], ["O", 0.383, 0.4762, 0.7941], ["Sm", 0.8162, 0.3525, 0.6501], ["Sm", 0.8182, 0.502, 0.7671], ["Sm", 0.7331, 0.7531, 0.7256], ["O", 0.9196, 0.6645, 0.8044], ["O", 0.8127, 0.9511, 0.9131], ["O", 0.5165, 0.2008, 0.9187], ["O", 0.4635, 0.1096, 0.8599]]}, "structure_after_r2scan": {"lattice_angstrom": [[9.567, 5.524, 0.0], [-9.567, 5.524, 0.0], [0.0, 0.0, 47.485]], "sites_fractional": [["Ga", 0.9937, 0.4981, 0.5925], ["Ga", 0.1703, 0.8287, 0.5901], ["Ga", 0.9885, 0.9759, 0.5918], ["Ga", 0.1671, 0.3265, 0.5914], ["Ga", 0.3337, 0.6661, 0.5878], ["Ga", 0.3255, 0.1544, 0.5891], ["Ga", 0.5034, 0.5112, 0.5894], ["Ga", 0.6699, 0.8374, 0.5888], ["Ga", 0.5056, 0.0017, 0.5898], ["Ga", 0.6639, 0.3395, 0.5908], ["Ga", 0.8461, 0.6833, 0.5921], ["Ga", 0.8343, 0.1647, 0.5928], ["N", 0.1662, 0.6627, 0.5771], ["N", 0.3359, 0.9961, 0.5762], ["N", 0.1571, 0.1529, 0.5785], ["N", 0.3315, 0.4968, 0.5768], ["N", 0.5012, 0.8343, 0.5758], ["N", 0.4899, 0.3333, 0.5785], ["N", 0.6727, 0.6709, 0.5771], ["N", 0.8369, 0.0008, 0.5775], ["N", 0.6699, 0.1721, 0.5778], ["N", 0.8293, 0.5066, 0.5774], ["N", 0.0124, 0.8312, 0.5743], ["N", 0.0018, 0.3312, 0.5786], ["Ga", 0.1655, 0.6661, 0.5361], ["Ga", 0.3332, 0.9986, 0.5356], ["Ga", 0.1643, 0.1641, 0.5368], ["Ga", 0.3325, 0.4989, 0.5358], ["Ga", 0.5002, 0.834, 0.5354], ["Ga", 0.4989, 0.3334, 0.5365], ["Ga", 0.6686, 0.6673, 0.536], ["Ga", 0.8347, 0.0013, 0.5364], ["Ga", 0.6677, 0.1677, 0.5367], ["Ga", 0.8332, 0.5018, 0.5368], ["Ga", 0.0015, 0.833, 0.5349], ["Ga", 0.0, 0.3332, 0.5372], ["N", 0.0, 0.5, 0.5227], ["N", 0.1667, 0.8333, 0.5227], ["N", 0.0, 0.0, 0.5227], ["N", 0.1667, 0.3333, 0.5227], ["N", 0.3333, 0.6667, 0.5227], ["N", 0.3333, 0.1667, 0.5227], ["N", 0.5, 0.5, 0.5227], ["N", 0.6667, 0.8333, 0.5227], ["N", 0.5, 0.0, 0.5227], ["N", 0.6667, 0.3333, 0.5227], ["N", 0.8333, 0.6667, 0.5227], ["N", 0.8333, 0.1667, 0.5227], ["Ga", 0.0, 0.5, 0.4815], ["Ga", 0.1667, 0.8333, 0.4815], ["Ga", 0.0, 0.0, 0.4815], ["Ga", 0.1667, 0.3333, 0.4815], ["Ga", 0.3333, 0.6667, 0.4815], ["Ga", 0.3333, 0.1667, 0.4815], ["Ga", 0.5, 0.5, 0.4815], ["Ga", 0.6667, 0.8333, 0.4815], ["Ga", 0.5, 0.0, 0.4815], ["Ga", 0.6667, 0.3333, 0.4815], ["Ga", 0.8333, 0.6667, 0.4815], ["Ga", 0.8333, 0.1667, 0.4815], ["N", 0.1667, 0.6667, 0.468], ["N", 0.3333, 1.0, 0.468], ["N", 0.1667, 0.1667, 0.468], ["N", 0.3333, 0.5, 0.468], ["N", 0.5, 0.8333, 0.468], ["N", 0.5, 0.3333, 0.468], ["N", 0.6667, 0.6667, 0.468], ["N", 0.8333, 1.0, 0.468], ["N", 0.6667, 0.1667, 0.468], ["N", 0.8333, 0.5, 0.468], ["N", 0.0, 0.8333, 0.468], ["N", 1.0, 0.3333, 0.468], ["Ga", 0.1667, 0.6667, 0.4268], ["Ga", 0.3333, 1.0, 0.4268], ["Ga", 0.1667, 0.1667, 0.4268], ["Ga", 0.3333, 0.5, 0.4268], ["Ga", 0.5, 0.8333, 0.4268], ["Ga", 0.5, 0.3333, 0.4268], ["Ga", 0.6667, 0.6667, 0.4268], ["Ga", 0.8333, 1.0, 0.4268], ["Ga", 0.6667, 0.1667, 0.4268], ["Ga", 0.8333, 0.5, 0.4268], ["Ga", 0.0, 0.8333, 0.4268], ["Ga", 1.0, 0.3333, 0.4268], ["N", 0.0, 0.5, 0.4133], ["N", 0.1667, 0.8333, 0.4133], ["N", 0.0, 0.0, 0.4133], ["N", 0.1667, 0.3333, 0.4133], ["N", 0.3333, 0.6667, 0.4133], ["N", 0.3333, 0.1667, 0.4133], ["N", 0.5, 0.5, 0.4133], ["N", 0.6667, 0.8333, 0.4133], ["N", 0.5, 0.0, 0.4133], ["N", 0.6667, 0.3333, 0.4133], ["N", 0.8333, 0.6667, 0.4133], ["N", 0.8333, 0.1667, 0.4133], ["Ga", 0.0, 0.5, 0.3721], ["Ga", 0.1667, 0.8333, 0.3721], ["Ga", 0.0, 0.0, 0.3721], ["Ga", 0.1667, 0.3333, 0.3721], ["Ga", 0.3333, 0.6667, 0.3721], ["Ga", 0.3333, 0.1667, 0.3721], ["Ga", 0.5, 0.5, 0.3721], ["Ga", 0.6667, 0.8333, 0.3721], ["Ga", 0.5, 0.0, 0.3721], ["Ga", 0.6667, 0.3333, 0.3721], ["Ga", 0.8333, 0.6667, 0.3721], ["Ga", 0.8333, 0.1667, 0.3721], ["N", 0.1667, 0.6667, 0.3586], ["N", 0.3333, 1.0, 0.3586], ["N", 0.1667, 0.1667, 0.3586], ["N", 0.3333, 0.5, 0.3586], ["N", 0.5, 0.8333, 0.3586], ["N", 0.5, 0.3333, 0.3586], ["N", 0.6667, 0.6667, 0.3586], ["N", 0.8333, 1.0, 0.3586], ["N", 0.6667, 0.1667, 0.3586], ["N", 0.8333, 0.5, 0.3586], ["N", 0.0, 0.8333, 0.3586], ["N", 1.0, 0.3333, 0.3586], ["H", 0.3333, 1.0, 0.3371], ["H", 0.1667, 0.1667, 0.3371], ["H", 0.3333, 0.5, 0.3371], ["H", 0.5, 0.8333, 0.3371], ["H", 0.6667, 0.6667, 0.3371], ["H", 0.6667, 0.1667, 0.3371], ["H", 0.8333, 0.5, 0.3371], ["H", 0.0, 0.8333, 0.3371], ["H", 1.0, 0.3333, 0.3371], ["Ga", 0.9996, 0.5007, 0.0034], ["Ga", 0.1623, 0.8342, 0.0016], ["Ga", 0.0029, 0.0025, 0.9983], ["Ga", 0.1683, 0.3422, 0.9963], ["Ga", 0.3291, 0.67, 0.0023], ["Ga", 0.3345, 0.1695, 0.0022], ["Ga", 0.4962, 0.4985, 0.9998], ["Ga", 0.6688, 0.8333, 0.9998], ["Ga", 0.4958, 0.0061, 0.9974], ["Ga", 0.6688, 0.3332, 0.0021], ["Ga", 0.8329, 0.6669, 0.0033], ["Ga", 0.8323, 0.1625, 0.9982], ["N", 0.1647, 0.6698, 0.0156], ["N", 0.3315, 0.0003, 0.0144], ["N", 0.1672, 0.1742, 0.0121], ["N", 0.3335, 0.5037, 0.0136], ["N", 0.5003, 0.8381, 0.012], ["N", 0.504, 0.3379, 0.0141], ["N", 0.663, 0.6641, 0.0136], ["N", 0.8356, 0.0009, 0.0134], ["N", 0.6673, 0.1644, 0.0129], ["N", 0.8332, 0.5004, 0.0158], ["N", 0.9964, 0.8357, 0.0147], ["N", 0.9983, 0.3297, 0.0126], ["Ga", 0.1666, 0.6676, 0.0558], ["Ga", 0.3338, 0.9998, 0.0549], ["Ga", 0.1658, 0.168, 0.0537], ["Ga", 0.3329, 0.4996, 0.0545], ["Ga", 0.5005, 0.8349, 0.0539], ["Ga", 0.5009, 0.3346, 0.055], ["Ga", 0.6655, 0.6662, 0.0547], ["Ga", 0.8343, 0.0005, 0.0542], ["Ga", 0.667, 0.1654, 0.0542], ["Ga", 0.8333, 0.5, 0.056], ["Ga", 0.9998, 0.8345, 0.0552], ["Ga", 0.9999, 0.3313, 0.0541], ["N", 0.0, 0.5, 0.0682], ["N", 0.1667, 0.8333, 0.0682], ["N", 0.0, 0.0, 0.0682], ["N", 0.1667, 0.3333, 0.0682], ["N", 0.3333, 0.6667, 0.0682], ["N", 0.3333, 0.1667, 0.0682], ["N", 0.5, 0.5, 0.0682], ["N", 0.6667, 0.8333, 0.0682], ["N", 0.5, 0.0, 0.0682], ["N", 0.6667, 0.3333, 0.0682], ["N", 0.8333, 0.6667, 0.0682], ["N", 0.8333, 0.1667, 0.0682], ["Ga", 0.0, 0.5, 0.1094], ["Ga", 0.1667, 0.8333, 0.1094], ["Ga", 0.0, 0.0, 0.1094], ["Ga", 0.1667, 0.3333, 0.1094], ["Ga", 0.3333, 0.6667, 0.1094], ["Ga", 0.3333, 0.1667, 0.1094], ["Ga", 0.5, 0.5, 0.1094], ["Ga", 0.6667, 0.8333, 0.1094], ["Ga", 0.5, 0.0, 0.1094], ["Ga", 0.6667, 0.3333, 0.1094], ["Ga", 0.8333, 0.6667, 0.1094], ["Ga", 0.8333, 0.1667, 0.1094], ["N", 0.1667, 0.6667, 0.1229], ["N", 0.3333, 1.0, 0.1229], ["N", 0.1667, 0.1667, 0.1229], ["N", 0.3333, 0.5, 0.1229], ["N", 0.5, 0.8333, 0.1229], ["N", 0.5, 0.3333, 0.1229], ["N", 0.6667, 0.6667, 0.1229], ["N", 0.8333, 1.0, 0.1229], ["N", 0.6667, 0.1667, 0.1229], ["N", 0.8333, 0.5, 0.1229], ["N", 0.0, 0.8333, 0.1229], ["N", 1.0, 0.3333, 0.1229], ["Ga", 0.1667, 0.6667, 0.1641], ["Ga", 0.3333, 1.0, 0.1641], ["Ga", 0.1667, 0.1667, 0.1641], ["Ga", 0.3333, 0.5, 0.1641], ["Ga", 0.5, 0.8333, 0.1641], ["Ga", 0.5, 0.3333, 0.1641], ["Ga", 0.6667, 0.6667, 0.1641], ["Ga", 0.8333, 1.0, 0.1641], ["Ga", 0.6667, 0.1667, 0.1641], ["Ga", 0.8333, 0.5, 0.1641], ["Ga", 0.0, 0.8333, 0.1641], ["Ga", 1.0, 0.3333, 0.1641], ["N", 0.0, 0.5, 0.1776], ["N", 0.1667, 0.8333, 0.1776], ["N", 0.0, 0.0, 0.1776], ["N", 0.1667, 0.3333, 0.1776], ["N", 0.3333, 0.6667, 0.1776], ["N", 0.3333, 0.1667, 0.1776], ["N", 0.5, 0.5, 0.1776], ["N", 0.6667, 0.8333, 0.1776], ["N", 0.5, 0.0, 0.1776], ["N", 0.6667, 0.3333, 0.1776], ["N", 0.8333, 0.6667, 0.1776], ["N", 0.8333, 0.1667, 0.1776], ["Ga", 0.0, 0.5, 0.2188], ["Ga", 0.1667, 0.8333, 0.2188], ["Ga", 0.0, 0.0, 0.2188], ["Ga", 0.1667, 0.3333, 0.2188], ["Ga", 0.3333, 0.6667, 0.2188], ["Ga", 0.3333, 0.1667, 0.2188], ["Ga", 0.5, 0.5, 0.2188], ["Ga", 0.6667, 0.8333, 0.2188], ["Ga", 0.5, 0.0, 0.2188], ["Ga", 0.6667, 0.3333, 0.2188], ["Ga", 0.8333, 0.6667, 0.2188], ["Ga", 0.8333, 0.1667, 0.2188], ["N", 0.1667, 0.6667, 0.2323], ["N", 0.3333, 1.0, 0.2323], ["N", 0.1667, 0.1667, 0.2323], ["N", 0.3333, 0.5, 0.2323], ["N", 0.5, 0.8333, 0.2323], ["N", 0.5, 0.3333, 0.2323], ["N", 0.6667, 0.6667, 0.2323], ["N", 0.8333, 1.0, 0.2323], ["N", 0.6667, 0.1667, 0.2323], ["N", 0.8333, 0.5, 0.2323], ["N", 0.0, 0.8333, 0.2323], ["N", 1.0, 0.3333, 0.2323], ["H", 0.3333, 1.0, 0.2537], ["H", 0.1667, 0.1667, 0.2537], ["H", 0.3333, 0.5, 0.2537], ["H", 0.5, 0.8333, 0.2537], ["H", 0.6667, 0.6667, 0.2537], ["H", 0.6667, 0.1667, 0.2537], ["H", 0.8333, 0.5, 0.2537], ["H", 0.0, 0.8333, 0.2537], ["H", 1.0, 0.3333, 0.2537], ["N", 0.9704, 0.508, 0.63], ["Sm", 0.442, 0.3364, 0.6474], ["O", 0.4825, 0.4975, 0.9597], ["O", 0.875, 0.1542, 0.7072], ["O", 0.2459, 0.016, 0.9247], ["O", 0.9649, 0.0872, 0.8587], ["Si", 0.0615, 0.9243, 0.748], ["O", 0.1457, 0.5637, 0.9154], ["N", 0.4076, 0.5994, 0.9172], ["N", 0.4874, 0.0235, 0.9573], ["Si", 0.0883, 0.0818, 0.8422], ["O", 0.8275, 0.1246, 0.9578], ["Sm", 0.9451, 0.5228, 0.8803], ["O", 0.372, 0.0363, 0.7855], ["O", 0.5499, 0.8006, 0.7251], ["Si", 0.4713, 0.1013, 0.697], ["Si", 0.506, 0.7008, 0.6393], ["O", 0.8128, 0.1471, 0.631], ["Si", 0.1542, 0.5403, 0.9502], ["Sm", 0.4874, 0.8331, 0.9388], ["Sm", 0.7197, 0.2251, 0.9237], ["O", 0.5132, 0.5597, 0.6302], ["O", 0.9869, 0.2566, 0.7715], ["O", 0.4829, 0.9955, 0.6284], ["O", 0.2444, 0.5672, 0.8655], ["O", 0.6344, 0.347, 0.6285], ["O", 0.0809, 0.3637, 0.6688], ["N", 0.8516, 0.3759, 0.6981], ["O", 0.0159, 0.6585, 0.688], ["Si", 0.5203, 0.438, 0.7857], ["O", 0.1656, 0.0328, 0.8669], ["N", 0.0029, 0.5154, 0.9636], ["O", 0.3228, 0.1147, 0.6291], ["O", 0.6291, 0.6502, 0.8351], ["Sm", 0.6603, 0.2676, 0.8392], ["O", 0.8253, 0.4825, 0.9199], ["Sm", 0.6761, 0.6558, 0.9328], ["Si", 0.2574, 0.864, 0.786], ["Si", 0.0859, 0.9187, 0.9418], ["O", 0.6417, 0.8364, 0.6269], ["N", 0.005, 0.9305, 0.8218], ["O", 0.1888, 0.0825, 0.7572], ["Si", 0.1309, 0.2547, 0.659], ["N", 0.6852, 0.8362, 0.9603], ["Sm", 0.2024, 0.7707, 0.723], ["O", 0.3095, 0.3232, 0.9173], ["O", 0.2086, 0.2378, 0.831], ["O", 0.0731, 0.8972, 0.7154], ["Si", 0.8364, 0.9824, 0.9473], ["Si", 0.903, 0.5362, 0.7112], ["O", 0.6081, 0.3935, 0.8065], ["Si", 0.7672, 0.2144, 0.714], ["Sm", 0.91, 0.8859, 0.8809], ["Sm", 0.4087, 0.355, 0.7175], ["O", 0.5042, 0.5709, 0.7045], ["N", 0.2728, 0.6262, 0.7026], ["Si", 0.8527, 0.5039, 0.9534], ["N", 0.741, 0.2236, 0.7494], ["Si", 0.8207, 0.1936, 0.7777], ["O", 0.3649, 0.7985, 0.896], ["N", 0.7787, 0.5526, 0.7273], ["Si", 0.3427, 0.9835, 0.6406], ["Sm", 0.7842, 0.8065, 0.7996], ["O", 0.9058, 0.8822, 0.7575], ["Si", 0.0293, 0.7858, 0.824], ["Sm", 0.2768, 0.8942, 0.8633], ["Sm", 0.1578, 0.6035, 0.6565], ["Sm", 0.3604, 0.2119, 0.8868], ["Si", 0.3642, 0.1256, 0.7586], ["N", 0.4367, 0.2974, 0.7634], ["O", 0.2392, 0.3655, 0.7391], ["O", 0.7228, 0.3513, 0.9642], ["Sm", 0.1876, 0.2665, 0.78], ["O", 0.7318, 0.0209, 0.7836], ["O", 0.3536, 0.67, 0.6272], ["O", 0.2922, 0.6854, 0.9634], ["N", 0.1942, 0.8112, 0.8181], ["Sm", 0.0753, 0.3867, 0.7188], ["O", 0.123, 0.8345, 0.7648], ["Si", 0.3424, 0.4484, 0.9381], ["O", 0.8167, 0.6233, 0.9643], ["O", 0.7586, 0.4959, 0.8549], ["O", 0.4986, 0.2527, 0.6856], ["N", 0.9929, 0.9918, 0.9579], ["O", 0.9831, 0.8164, 0.9177], ["O", 0.3636, 0.1891, 0.9649], ["O", 0.8083, 0.8289, 0.6838], ["O", 0.5142, 0.7527, 0.6714], ["O", 0.3344, 0.8014, 0.7669], ["O", 0.9069, 0.8308, 0.6213], ["O", 0.0154, 0.0884, 0.6584], ["Sm", 0.3607, 0.4786, 0.8419], ["O", 0.8023, 0.2859, 0.8029], ["Si", 0.3981, 0.0988, 0.9436], ["O", 0.7146, 0.6641, 0.8864], ["Sm", 0.7616, 0.9959, 0.6691], ["N", 0.196, 0.4142, 0.958], ["O", 0.0159, 0.7409, 0.8581], ["O", 0.5005, 0.4242, 0.8654], ["O", 0.6403, 0.5889, 0.7721], ["O", 0.1372, 0.8455, 0.9643], ["Sm", 0.556, 0.9743, 0.7503], ["Si", 0.6571, 0.5606, 0.8592], ["Si", 0.4432, 0.6802, 0.7027], ["O", 0.1975, 0.8412, 0.6311], ["O", 0.3438, 0.9799, 0.6753], ["O", 0.7958, 0.2934, 0.8794], ["O", 0.0165, 0.5538, 0.7375], ["N", 0.3964, 0.0572, 0.7297], ["N", 0.6187, 0.0898, 0.6965], ["Si", 0.2973, 0.6274, 0.897], ["O", 0.2606, 0.2774, 0.6794], ["O", 0.2151, 0.3136, 0.6285], ["Sm", 0.0047, 0.8725, 0.6669], ["O", 0.3927, 0.462, 0.7971], ["Sm", 0.8004, 0.3244, 0.6514], ["Sm", 0.8025, 0.4795, 0.7723], ["Sm", 0.7287, 0.7213, 0.7249], ["O", 0.901, 0.6739, 0.804], ["O", 0.8001, 0.9517, 0.9139], ["O", 0.5052, 0.1939, 0.9179], ["O", 0.4565, 0.1026, 0.8578]]}, "definitions": "The barrier for holes is the channel's valence edge less the insulator's, and that for electrons is the insulator's conduction edge less the channel's. By our own rule, the glass's valence edge passes over one filled level for every 20 anions, which in oxides usually puts it 0.2 to 0.7 eV under the highest, and with nitrogen can put it further. Its conduction edge passes over up to as many empty levels that are spread over fewer than ten atoms.", "run_times": ["r²SCAN and HSE06 on the channel's crystal in our DFT code (4 atoms): 11 s on 16 vCPUs (Intel Xeon).", "melt, quench and vibrations of the glass with PET-MAD, 6 runs (109 atoms): 1,698 to 2,359 s each on 4 vCPUs (AMD EPYC).", "r²SCAN relaxation of the glass in our DFT code, 6 runs (109 atoms): 157 to 579 s each on 16 vCPUs (AMD EPYC, Intel Xeon).", "levels of the glass in our DFT code, once with HSE06 and twice with dielectric-dependent PBE0, 6 runs (109 atoms): 177 to 545 s each on 16 vCPUs (AMD EPYC, Intel Xeon).", "melt and quench of the insulator on the channel with PET-MAD, 10 runs (290 atoms): 582 to 1,493 s each on 16 vCPUs (AMD EPYC, Intel Xeon).", "r²SCAN relaxation of the stack in our DFT code, 10 runs (380 atoms): 425 to 920 s each on 16 vCPUs (AMD EPYC, Intel Xeon)."]}